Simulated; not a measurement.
{"formula": "AuCl", "space_group": "I4_1/amd", "property": "point defect", "of": {"defect": "Cl vacancy"}, "method": {"name": "DD-RSH-CAM supercell at one k-point, with the atoms held where r²SCAN+rVV10 left them after a search in PBEsol, and corrected for its size", "program": "VASP 6.6.1, with our DFT code for the band gap and the permittivities, and pydefect 0.10.1 for the correction", "known_error": "Seven anion vacancies' levels were 0.2 eV from measured ones on average."}, "notes": ["Charges from +1 to −1 were calculated, in a supercell of 48 atoms whose images lie 10.9 Å apart. There, at one mean-value k-point, away from Γ, VASP relaxed seven defect structures with PBEsol, and then, with r²SCAN+rVV10, the best at each charge that the defect held. A relaxation stops, often at its first step in the second functional, once it is predicted to gain under 4 meV more in the first or 8 meV in the second, and that gain is counted. One that runs out of steps may have up to 50 meV left. The size correction (after Kumagai and Oba) uses a static permittivity of 5.6 to 5.7 by axis.", "The remaining notes are on the crystal's structure and ground state.", "In our tests on compounds of Rh, Ir, Pd, Pt or Au with oxygen or a halogen, the gap in r²SCAN+rVV10 was typically 30 to 50% narrower than HSE06's, which may itself be too wide.", "With spin–orbit coupling a gap in r²SCAN+rVV10 is usually too narrow, so it needn't be nearer the real one than the gap without."], "values": {"host_band_gap_eV": 3.03, "stable_charges": [1, 0, -1], "transition_levels": [{"charges": "+1/0", "above_valence_band_eV": 0.44, "below_conduction_band_eV": 2.59}, {"charges": "0/-1", "above_valence_band_eV": 1.57, "below_conduction_band_eV": 1.47}]}, "structure": {"origin_choice": 2, "cell": {"a": 6.723, "c": 8.588}, "sites": [["Au", "8c", 0, 0, 0], ["Cl", "8e", 0, 0.25, 0.1844]], "relaxed_in": "r²SCAN+rVV10", "starting_structure": "a calculated one from the Materials Project"}, "ground_state": {"method": "r²SCAN+rVV10", "program": "our DFT code", "energy_above_hull_meV_per_atom": 9, "magnetic_order": "none"}, "notes_on_the_results": {"notes": ["VASP then ran DD-RSH-CAM on three of the defect's structures and on the perfect cell, with the atoms held. Those are the states that were stable in r²SCAN or might become so, and the hybrid hasn't tested any other charge. The valence-band top is the perfect cell's highest level, moved by r²SCAN's step from its k-point to the true top, and the gap of 3.0 eV is DD-RSH-CAM's by our DFT code. These values leave out spin–orbit coupling, which narrows the ground state's gap by 0.36 eV. DD-RSH-CAM's share of exact exchange falls from 100% at short range to 19% at long range, which is the inverse of the crystal's electronic permittivity, and is half way between at 0.4 Å. Where a band edge is made of d levels whose shell isn't full, DD-RSH-CAM's gap can be far too wide: by 1 to 3 eV in the monoxides from MnO to NiO (Liu et al., 2020, J. Phys.: Condens. Matter 32, 015502). In our tests it is 0.7 eV too wide in TiO₂, whose shell is empty, and in LiCoO₂, whose cobalt has no moment, it is 6.5 eV where HSE06 gives 4.2.", "As the Fermi level rises through the gap, the defect's charge goes from +1 to 0, then −1. (+1/0) lies 0.44 eV above the valence-band top and 2.59 eV below the conduction-band bottom. (0/−1) lies 1.57 eV above the valence-band top and 1.47 eV below the conduction-band bottom.", "Counting from the valence-band top, the study from r²SCAN+rVV10's energies, in HSE06's gap of 2.1 eV, has (+1/0) at 0.15 eV; (0/−1) at 0.98 eV. That puts (+1/0) 2.00 eV and (0/−1) 1.17 eV below HSE06's conduction-band bottom.", "At a charge of +1, its 2 nearest Au (at first 2.31 Å away) move about 0.2 Å inwards. At a charge of 0, with one unpaired electron and 64% of the atoms' spin on four Au, its 2 nearest Au (at first 2.31 Å away) move about 0.15 Å inwards. At a charge of −1, its 2 nearest Au (at first 2.31 Å away) move about 0.35 Å inwards."]}, "run_times": {"this_property": ["Our DFT code, r²SCAN DFPT permittivity and Born charges with their ground state (8 atoms, 72 k-points, 6×6×6 k-mesh for the density and further k-points of its own for the field's response): 85 s on 4 vCPUs (AMD EPYC).", "Our DFT code, RPA@r²SCAN dielectric matrix at one q-point with its ground state (8 atoms, 4 k-points, 810 empty bands, 150 eV screening cutoff): 9 s on 16 vCPUs (AMD EPYC).", "Our DFT code, DD-RSH-CAM single point (8 atoms, 75 k-points): 25 s on 16 vCPUs (AMD EPYC).", "Our DFT code, DD-RSH-CAM's screened stand-in single point with band energies (8 atoms, 75 k-points, bands at 1 k-point): 30 s on 16 vCPUs (AMD EPYC).", "Our DFT code, r²SCAN single point, 2 runs (8 atoms): 6 s (75 k-points) and 8 s (192 k-points) on 4 vCPUs (AMD EPYC).", "Our DFT code, r²SCAN single point with band energies, 2 runs (8 atoms, 75 k-points): 6 s (bands at 3 k-points) and 9 s (bands at 59 k-points) on 4 vCPUs (AMD EPYC).", "Our DFT code, HSE06 single point with band energies (8 atoms, 75 k-points, bands at 1 k-point): 33 s on 16 vCPUs (AMD EPYC).", "Our DFT code, r²SCAN single point with band energies (8 atoms, 5×5×5 k-mesh, bands at 4 k-points): 6 s on 4 vCPUs (AMD EPYC).", "Our DFT code, r²SCAN DFPT Γ-point phonons, permittivity and Born charges with their ground state (8 atoms, 72 k-points, 6×6×6 k-mesh for the density and further k-points of its own for the field's response): 42 s on 16 vCPUs (AMD EPYC).", "pydefect, finite-size charge corrections, 12 runs: 2 to 3 s each on 4 vCPUs (AMD EPYC), summing to 32 s.", "Its runs, timed or not, include those on the perfect crystal, and the semilocal search for the defect's structures."]}}